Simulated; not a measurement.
{"formula": "Cu2Cr3TiSe8", "space_group": "R-3m", "property": "Bader charges", "method": {"name": "r²SCAN, with Bader's analysis of the density", "program": "our DFT code", "known_error": "In our tests on over 100 crystals, our DFT code's and VASP's mean charges of an element differed by 0.01 e in the median, and by about 0.3 e at most, in perchlorates, where our DFT code's match a calculation with all the electrons."}, "notes": ["A Bader charge is not an oxidation state: in a salt it's usually smaller, and in an alloy it also counts how the atoms share the space.", "Our own script averages the atoms' charges, and gives any maximum of the density on a bond between two like atoms of a non-metal or metalloid to those atoms.", "Electrons between the atoms, as in an electride, count as an atom's unless the density has a maximum there.", "The remaining notes are on the crystal's structure and ground state.", "Without a U, r²SCAN can turn an insulating sulfide or selenide with moments into a metal, as r²SCAN did GaV₄S₈ in our tests, though most such metals had no gap in HSE06 either.", "r²SCAN can give a metal moments that are too large, or that the real one lacks, and can choose the wrong order."], "caution": "The crystal's structure or ground state is in some doubt; see the notes after the results.", "structure": {"cell": {"a": 7.433, "c": 17.768}, "sites": [["Cu", "6c", 0, 0, 0.3753], ["Cr", "9d", 0.5, 0, 0.5], ["Ti", "3a", 0, 0, 0], ["Se", "6c", 0, 0, 0.2422], ["Se", "18h", 0.1591, 0.8409, 0.0862]], "relaxed_in": "r²SCAN", "starting_structure": "a calculated one from the Materials Project"}, "values": {"mean_charges_e": {"Cu": 0.5, "Cr": 1.25, "Ti": 1.74, "Se": -0.81}, "mean_basin_volumes_Å3": {"Cu": 14.8, "Cr": 10.7, "Ti": 9.7, "Se": 26.5}}, "ground_state": {"method": "r²SCAN", "program": "our DFT code", "energy_above_hull_meV_per_atom": 2, "magnetic_order": "ferromagnetic", "kind_of_order_is_decided_in_this_method": false}, "notes_on_the_results": {"notes": ["The remaining notes are on the crystal's structure and ground state.", "The magnetic order is undecided, since the lowest states are too close to rank with confidence."]}, "run_times": {"this_property": ["Our DFT code, r²SCAN single point with Bader charges (14 atoms, 400 k-points, spin-polarised): 58 s on 16 vCPUs (AMD EPYC)."]}}